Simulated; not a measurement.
{"formula": "Hf6SnC", "space_group": "R-3", "property": "electric field gradients and quadrupole couplings", "method": {"name": "r²SCAN", "program": "dft", "known_error": "In our tests on 74 crystals, 83 quadrupole couplings of various elements lay typically 10% from the measured ones, and within 25% four times in five, though small ones can be far off."}, "notes": ["The gradients are for atoms at rest. Vzz is the tensor's principal value of largest size. A coupling is the size of eQVzz/h, for the isotope's tabulated quadrupole moment Q (Stone, IAEA, INDC(NDS)-0833, 2021).", "Spin–orbit coupling is left out, which can move the gradients at and beside Hf and Sn. In our tests it moved some heavy elements' by next to nothing, and Bi's in Bi₂Se₃ by over half."], "caution": "Some of these results are doubtful; see the notes after them.", "structure": {"cell": {"a": 8.565, "c": 7.589}, "sites": [["Hf", "18f", 0.0829, 0.2516, 0.6574], ["Sn", "3a", 0, 0, 0], ["C", "3b", 0, 0, 0.5]], "relaxed_in": "r²SCAN", "starting_structure": "a calculated one from the Alexandria database"}, "values": {"sites": {"Hf": {"Vzz_1e21_V_per_m2": -24.5, "asymmetry": 0.76, "Vzz_axis": "towards a neighbouring C", "isotope": "177Hf", "quadrupole_coupling_size_MHz": 2000, "highest_NQR_line_MHz": 402}, "Sn": {"Vzz_1e21_V_per_m2": 5.48, "asymmetry": 0.0}, "C": {"Vzz_1e21_V_per_m2": 0.63, "asymmetry": 0.0}}}, "ground_state": {"method": "r²SCAN", "program": "dft", "energy_above_hull_meV_per_atom": 76, "magnetic_order": "none"}, "notes_on_the_results": {"notes": ["At Sn and C, a coarser mesh of k-points may change the gradient by up to a quarter, or by 0.04 × 10²¹ V/m² where it is small."]}, "run_times": {"this_property": ["r²SCAN single point with electric field gradients, 2 runs (8 atoms): 14 s (1,280 k-points) and 21 s (2,500 k-points) on 16 vCPUs."]}}